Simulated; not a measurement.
{"formula": "Pd2ZnIn4", "space_group": "R-3m", "property": "optical response and colour of a metal", "method": {"name": "r²SCAN", "program": "dft", "known_error": "In our tests on 21 metals, its reflectance near 633 nm missed the measured one by 4 percentage points in the median, but by 19 to 28 in copper, TiN and AuAl₂, and in an earlier test by 38 in VN."}, "notes": ["The spectrum is that of independent particles, without local fields or spin–orbit coupling. The free electrons' damping isn't calculated, but taken as 0.1 eV. The transitions between bands are smeared by 0.1 eV, and their lifetimes, which would smooth peaks and dips, are left out.", "A reflectance is a flat surface's at normal incidence, and the colour is that of its mirror reflection in daylight. They and ε are means over polarisations. The film is free-standing and has that mean ε, and the sunlight is AM1.5G. The sphere is far smaller than the wavelength, and a value for a range is a mean over photon energy. The dip is the lowest clear local minimum from 390 to 750 nm, and its place is only rough.", "The lowest plasmon is taken as the first energy at which ε₁ rises through zero with an ε₂ under 2, or under 5 if that zero is sharp. The strongest peak of energy loss can lie far higher. Over 8 eV ε₁ often grazes zero, so the plasmon can be many eV wide, and another zero could have counted. Its energy hasn't been tested against measurement."], "values": {"unscreened_plasma_energy_of_free_electrons_eV": 7.3, "least_unscreened_plasma_energy_over_polarisations_eV": 6.78, "polarisation_of_plasmon_and_onset": "across c", "lowest_plasmon_eV": 11.57, "interband_onset_eV": null, "reflectance_percent": {"450 nm": 74, "550 nm": 70, "633 nm": 77, "650 nm": 78}, "permittivity_at_633_nm": {"ε1": -17, "ε2": 13}, "dip_in_reflectance": {"wavelength_nm": 540, "reflectance_percent": 70}, "interband_ε2": {"0.5 eV": 69, "0.75 eV": 57, "1 eV": 33, "1.25 eV": 21, "1.5 eV": 20, "2 eV": 12, "3 eV": 6.1, "5 eV": 4.2}, "plasmonic_quality_−ε1/ε2_at_633_nm": 1.3, "colour_CIELAB": {"L*": 88, "a*": 3, "b*": -1, "C*": 3}, "sunlight_absorbed_by_an_opaque_piece_percent": 20, "daylight_through_a_10_nm_film_percent": 27, "width_of_hyperbolic_range_eV": 0.0, "absorption_of_a_small_sphere_in_water_um2_per_um3": {"400 to 700 nm": 16, "700 to 1350 nm": 2.4}, "mean_interband_ε2_from_800_to_2500_nm": 37}, "structure": {"cell": {"a": 4.374, "c": 27.083}, "sites": [["Pd", "6c", 0, 0, 0.0945], ["Zn", "3a", 0, 0, 0], ["In", "6c", 0, 0, 0.1994], ["In", "6c", 0, 0, 0.3863]], "relaxed_in": "r²SCAN", "starting_structure": "a calculated one from the Alexandria database"}, "ground_state": {"method": "r²SCAN", "program": "dft", "energy_above_hull_meV_per_atom": 79, "magnetic_order": "none"}, "notes_on_the_results": {"notes": ["The free electrons' plasma energy is 7.30 eV (7.6 across c and 6.8 along c). The plasmon is given for light polarised across c, where the crystal conducts best. With the transitions between bands, the lowest plasmon lies at 11.57 eV, where that polarisation's ε₁ rises through zero and ε₂, with the free electrons' part, is 1.1.", "For light polarised across c, the ε₂ of the transitions between bands is already over 1 at 0.3 eV, the lowest energy that is looked at, so no onset is given. A clear window, in which it stays under 1 just above the plasmon, is looked for only where the plasmon lies under 5 eV.", "At 633 nm, depending on the polarisation, it reflects 78% across c and 75% along c, a contrast of 3 points.", "The absorption of a small sphere of it in water has no strong, clear peak between 0.5 and 5 eV, but rises to 106 μm² per μm³ by 5 eV. The sphere's plasmon needs ε₁ near −3.5 and a small ε₂."]}, "run_times": {"this_property": ["r²SCAN single point with independent-particle optics (7 atoms, 400 k-points, 106 bands, k·p interpolation between the k-points): 37 s on 4 vCPUs (AMD EPYC)."]}}